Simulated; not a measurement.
{"formula": "Ba6SbB3S12", "space_group": "P2_1/c", "property": "a calculation that gave no result", "of": "relaxed structure and ground state", "method": {"name": "BEEF-vdW", "program": "VASP 6.6.1", "in_general": "The crystal is relaxed with density functional theory in VASP, a plane-wave PAW code, using BEEF-vdW, a nonlocal van der Waals functional that was trained on molecules, solids and surfaces, with spin. DFT starts from a learned potential's guess (PET-MAD or PET-OMat) where that lies near the starting structure, and from the starting structure too where the guess goes far. A few collinear magnetic orders are tried wherever a moment survives, and the relaxation keeps the starting symmetry unless such an order lowers it. All this is at 0 K, for perfectly ordered crystals, without zero-point energy, spin–orbit coupling or a Hubbard U. VASP gives the energies, forces and stresses, and our own optimiser moves the atoms and the cell, with the stress corrected for the finite cutoff."}, "notes": ["Its times may leave out other runs that it had begun."], "structure": {"relaxed_in": null, "starting_structure": "a measured one from the Crystallography Open Database", "before_relaxation": {"space_group": "P2_1/c", "cell": {"a": 12.925, "b": 21.139, "c": 8.419, "beta": 101.74}, "sites": [["Ba", "4e", 0.0126, 0.159, 0.3737], ["Ba", "4e", 0.1091, 0.6313, 0.6559], ["Ba", "4e", 0.2638, 0.0829, 0.0563], ["Ba", "4e", 0.2687, 0.0124, 0.5466], ["Ba", "4e", 0.3694, 0.6373, 0.403], ["Ba", "4e", 0.4865, 0.667, 0.9672], ["Sb", "4e", 0.2602, 0.2471, 0.2368], ["B", "4e", 0.0562, 0.0051, 0.7679], ["B", "4e", 0.2359, 0.7206, 0.0245], ["B", "4e", 0.4715, 0.5309, 0.734], ["S", "4e", 0.0785, 0.0196, 0.2357], ["S", "4e", 0.0914, 0.0843, 0.7092], ["S", "4e", 0.1116, 0.2049, 0.0375], ["S", "4e", 0.1332, 0.7378, 0.3924], ["S", "4e", 0.1647, 0.5492, 0.3426], ["S", "4e", 0.2311, 0.6351, 0.0287], ["S", "4e", 0.2633, 0.1532, 0.4149], ["S", "4e", 0.3364, 0.5559, 0.7263], ["S", "4e", 0.3461, 0.7396, 0.6566], ["S", "4e", 0.4083, 0.2063, 0.1268], ["S", "4e", 0.4335, 0.4127, 0.3144], ["S", "4e", 0.4939, 0.5497, 0.2012]]}}, "notes_on_the_results": {"notes": ["It was stopped before it finished."]}, "run_times": {"this_calculation": ["The learned potential PET-MAD, first guess at the structure, which DFT may not use (88 atoms): 20 s on 4 vCPUs (AMD EPYC).", "VASP, BEEF-vdW single point, 2 runs (88 atoms): 29 min (4 k-points, spin-polarised, light settings) and 59 min (12 k-points) on 32 vCPUs.", "The learned potential PET-OMat, finite-difference Hessian to precondition DFT's relaxation (88 atoms): 40 s on 4 vCPUs (AMD EPYC).", "VASP, BEEF-vdW relaxation (88 atoms, 4 k-points, 6 steps): 2.4 h on 32 vCPUs (AMD EPYC).", "VASP, BEEF-vdW single point with band energies, unfinished, 2 runs (88 atoms): 10 h (6 k-points) and 10 h (12 k-points) on 32 vCPUs.", "Together these used 765 vCPU-hours."]}}